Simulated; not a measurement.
{"formula": "Sr2YAgS4", "space_group": "P2/m", "property": "band gap", "method": {"name": "HSE06, without phonons or spin–orbit coupling, but for the values that name the coupling", "program": "dft", "known_error": "In our tests on 80 compounds of Cu or Ag, HSE06 missed the measured gap by 0.35 eV on average, and was usually too narrow."}, "notes": ["HSE06's band edges were sought on its k-mesh, at points where the ground state's bands lie at or near their edges, and where its own levels pointed to a narrower gap. So a place that symmetry doesn't fix is usually taken from those bands, and is only rough.", "Coordinates of k are in the reciprocal axes of the conventional cell."], "structure": {"cell": {"a": 7.058, "b": 4.121, "c": 7.118, "beta": 109.71}, "sites": [["Ag", "1a", 0, 0, 0], ["Sr", "1e", 0.5, 0.5, 0], ["Sr", "1g", 0.5, 0, 0.5], ["Y", "1f", 0, 0.5, 0.5], ["S", "2m", 0.2318, 0, 0.7334], ["S", "2n", 0.2303, 0.5, 0.2542]], "relaxed_in": "r²SCAN", "starting_structure": "a calculated one from the Alexandria database"}, "values": {"band_gap_eV": 1.89, "gap_type": "indirect", "valence_top_at": "zone-boundary point k = (0, 0, 0.5)", "conduction_bottom_at": "Γ", "least_direct_gap_eV": 2.43, "least_direct_gap_at": "near k = (0.1, 0, −0.25)", "band_gap_with_spin_orbit_eV": 1.89}, "ground_state": {"method": "r²SCAN", "program": "dft", "energy_above_hull_meV_per_atom": 80, "band_gap_eV": 1.25, "magnetic_order": "none"}, "notes_on_the_results": {"notes": ["Spin–orbit coupling doesn't change the gap in r²SCAN on this structure, and so is taken not to change HSE06's."]}, "run_times": {"this_property": ["HSE06 single point with band energies (8 atoms, 80 k-points, bands at 7 k-points): 22 s on 16 vCPUs (AMD EPYC).", "r²SCAN+SOC single point with band energies (8 atoms, 54 k-points, with a search for the band edges over many further k-points): 12 s on 16 vCPUs (AMD EPYC).", "Together these used 9.1 vCPU-minutes.", "Of these, the runs added for a study of the band edges with spin–orbit coupling (methods run: r²SCAN+SOC) used 3.2 vCPU-minutes.", "A calculation may also rest on runs that weren't added for it."]}}